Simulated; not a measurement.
{"formula": "LiPbF3", "space_group": "R3c", "property": "relaxed structure and formation energy", "method": {"name": "r²SCAN", "program": "dft", "known_error": "On oxides and halides in our tests, it missed measured formation enthalpies by 0.07 eV per atom and volumes by 1% on average. Its competing phases and elements may have used any of our builds. Put on one zero, their energies agreed within 0.13 meV per atom in nine of ten, but about one magnetic run in fifty ended in another state."}, "notes": ["A learned potential took the relaxation's first steps, and DFT finished it. No distortion of lower symmetry was looked for, except any that an order of spins or orbitals brings, so the crystal may be unstable against one.", "The values with spin–orbit coupling rest on a further run, with no atom moved. All the others leave it out. In our tests on four compounds of Pb, formation energies lay 0.12 eV per atom below measured enthalpies on average without the coupling, and 0.03 below with it.", "The hull is built from a list of measured and predicted phases of these elements, in the same method. Most of those were relaxed by a learned potential and then loosely by DFT, which in a few left the potential's cell as it was.", "Without spin–orbit coupling, which lowers free atoms of Tl, Pb, Bi and Po, the cohesive energy is too high.", "The formation energy is relative to bcc Li, fcc Pb and F₂ molecules.", "Our list of phases has no other structure of this formula, so none was compared.", "Without spin–orbit coupling, the gap in r²SCAN of a halide of Tl or Pb is typically about 10% too narrow.", "With spin–orbit coupling a gap in r²SCAN is usually too narrow, so it needn't be nearer the real one than the gap without."], "values": {"formation_energy_eV_per_atom": -2.793, "energy_above_hull_meV_per_atom": 10, "cohesive_energy_eV_per_atom": 4.2, "band_gap_eV": 4.85, "gap_is_direct": true, "least_direct_gap_eV": 4.85, "density_g_per_cm3": 7.34, "volume_Å3_per_atom": 12.27, "magnetic_order": "none", "formation_energy_with_spin_orbit_eV_per_atom": -2.718, "band_gap_with_spin_orbit_eV": 4.47, "least_direct_gap_with_spin_orbit_eV": 4.47, "dimensions_of_bonding": 3, "is_polar": true, "nearest_neighbours_Å": {"Li–F": 1.94, "Pb–F": 2.44}, "neighbours": {"Li": "6 F (3 at 1.94 and 3 at 2.04 Å) [LiF₆ octahedron, angles 84 to 97°]", "Pb": "6 F (3 at 2.44 and 3 at 2.60 Å) [3 more F at 3.03 Å]", "F": "2 Li at 1.94 and 2.04 Å (164° apart) and 2 Pb at 2.44 and 2.60 Å"}, "shortest_distances_of_other_pairs_Å": {"Li–Pb": 3.17, "Li–Li": 3.94, "Pb–Pb": 3.94}, "lowest_mixture_of_other_formulas": [{"formula": "PbF2", "space_group": "Fm-3m", "share_of_atoms": 0.6, "formation_energy_eV_per_atom": -2.557, "structure_is_from": "the Materials Project"}, {"formula": "LiF", "space_group": "Fm-3m", "share_of_atoms": 0.4, "formation_energy_eV_per_atom": -3.171, "structure_is_from": "the Materials Project"}], "energy_above_that_mixture_meV_per_atom": 10}, "structure": {"cell": {"a": 5.564, "c": 13.733}, "sites": [["Li", "6a", 0, 0, 0], ["Pb", "6a", 0, 0, 0.2305], ["F", "18b", 0.0104, 0.4652, 0.2617]], "relaxed_in": "r²SCAN", "before_relaxation": {"source": "a calculated one, made by putting other elements into a structure from the Materials Project or the Crystallography Open Database and relaxing it with the learned potential PET-OMat", "space_group": "R3c", "cell": {"a": 5.699, "c": 14.104}, "sites": [["Li", "6a", 0, 0, 0], ["Pb", "6a", 0, 0, 0.2286], ["F", "18b", 0.0105, 0.4497, 0.2648]]}}, "notes_on_the_results": {"notes": ["Through its 6 F, Li shares a face with 1 Pb, edges with 3 Pb, and corners with 6 Li (Li–F–Li 164°) and 3 Pb. Through its 6 F, Pb shares a face with 1 Li, edges with 3 Li, and corners with 3 Li and 6 Pb (Pb–F–Pb 103°).", "The relaxed crystal is itself among the listed phases, one built by analogy with a form of RbPbF₃.", "No moments survive from a start with parallel spins.", "The band gap is direct, at the zone-boundary point k = (0, 0.5, 1). Here k is in the reciprocal axes of the conventional cell."]}, "run_times": {"relaxation_and_ground_state": ["r²SCAN single point, 3 runs (10 atoms): from 7 s (4×4×4 k-mesh) to 14 s (7×7×7 k-mesh) on 4 vCPUs (Intel Xeon), summing to 32 s.", "r²SCAN relaxation (10 atoms, 4×4×4 k-mesh, 7 steps): 13 s on 4 vCPUs (Intel Xeon Platinum 8488C).", "r²SCAN single point with band energies (10 atoms, 4×4×4 k-mesh, bands at 62 k-points): 4 s on 16 vCPUs (AMD EPYC).", "r²SCAN single point with band energies (10 atoms, 4×4×4 k-mesh, bands at 6 k-points): 5 s on 4 vCPUs (AMD EPYC 9R45).", "r²SCAN+SOC single point with band energies (10 atoms, 4×4×4 k-mesh, bands at 7 k-points): 7 s on 4 vCPUs (AMD EPYC 9R45).", "r²SCAN+SOC single point with band energies (10 atoms, 4×4×4 k-mesh, with a search for the band edges over many further k-points): 3 s on one H100 GPU.", "Together these used 4.9 vCPU-minutes and 3 s of an H100."]}}